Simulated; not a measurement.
{"formula": "BaCu2SiSeS3", "space_group": "P1", "property": "lattice thermal conductivity", "of": {"temperature_K": 600}, "method": {"name": "the phonons' Boltzmann equation with three-phonon, four-phonon and isotope scattering, and wave-like tunnelling between branches, on forces from r²SCAN", "program": "The DFT code, phono3py 4.13 and FourPhonon 1.3, with our own scripts for the force constants", "known_error": "In our tests near 300 K, some in PBEsol, crystals that were too anharmonic for this method or had imaginary modes came out at 0.3 to 4 times the measured value."}, "notes": ["Se and S are ordered here on sites with like surroundings, over which a real sample may mix them at random. The conductivity is the ordered model's. Scattering by disorder is left out, so the disordered alloy's may be several times lower, above all where it mixes unlike masses.", "An element's sites are numbered in the order in which the structure lists them.", "Wavevectors q are in the reciprocal axes of the conventional cell.", "The remaining notes are on the crystal's structure and ground state.", "r²SCAN puts Cu's and Ag's filled d levels too high, so such a compound's gap is typically 0.6 to 1.1 eV too narrow, and can close."], "caution": "Some of these results are doubtful; see the notes after them.", "values": {"conductivity_W_per_m_K": null}, "structure": {"cell": {"a": 6.054, "b": 6.127, "c": 6.465, "alpha": 62.36, "beta": 80.13, "gamma": 60.09}, "sites": [["Ba", "1a", 0, 0, 0], ["Cu", "1a", 0.2113, 0.6539, 0.5994], ["Cu", "1a", 0.763, 0.4903, 0.3891], ["Si", "1a", 0.4966, 0.017, 0.4874], ["Se", "1a", 0.5123, 0.6314, 0.8092], ["S", "1a", 0.1663, 0.3917, 0.4798], ["S", "1a", 0.4911, 0.9528, 0.1918], ["S", "1a", 0.8251, 0.0584, 0.5011]], "relaxed_in": "r²SCAN", "starting_structure": "a calculated one from the Open Quantum Materials Database"}, "ground_state": {"method": "r²SCAN", "program": "dft", "energy_above_hull_meV_per_atom": 36, "magnetic_order": "none"}, "notes_on_the_results": {"notes": ["The conductivity isn't settled, since at 600 K the calculated widths of its phonons are on average 12.3% of their frequencies, and we trust this perturbation theory only up to 8%. The fitted force constants give no imaginary phonon.", "The solution itself came to 0.46 W/(m K), as a mean over directions. That and the figures below may be far off, and count as no values. In our tests, crystals that were too anharmonic mostly came out at 0.4 to 0.9 times their measured conductivities, but CuI at 4 times. The force constants were fitted to the forces in 296 randomly displaced supercells, with Born charges found by perturbation theory with r²SCAN.", "By direction, the solution came to 0.47 W/(m K) along a, 0.60 along b and 0.39 along c, and its principal values are 0.31, 0.47 and 0.62. The lowest lies 3° from the normal to a and b.", "The heat capacity is 1.76 MJ/(m³ K). In displacements as large as classical thermal motion's, the cubic forces are 29% of the harmonic ones. The strongest bonds set that figure, which says little of a loosely held atom. Over all the modes, most of which carry little heat, the phonons' widths are on average 12.3% of their frequencies. Four-phonon collisions make 29% of the scattering of those that carry the heat.", "Half of the heat is carried by phonons below 36 cm⁻¹, and nine tenths below 126, in a spectrum that reaches 531 and whose widest gap runs from 351 to 450. Half is carried by free paths of over 2.5 nm, in modes that hold 1.1% of the heat capacity. Half is carried by phonons that are faster than 1.8 km/s, and half by those that live longer than 1.4 ps. These medians follow whichever modes still carry the heat, so more scattering can raise them.", "By frequency, in steps of 25 cm⁻¹ from zero, the shares of the heat are 30, 35, 16, 4, 5, 1, 1, 1 and 2%, with 5% above 225. By branch, counted from the lowest at each wavevector, the first 6 carry 20, 30, 19, 5, 6 and 2%, and the other 18 together 17%.", "These are the 8 modes with the largest shares of the heat on this mesh of 1,331 wavevectors, each with its number of equivalent wavevectors, its frequency, speed and lifetime, and their joint share: branch 3 at q = (0, 0, 1/11), ×2, 18 cm⁻¹, 3.2 km/s, 10 ps, 2.5%; branch 1 at q = (0, 0, 1/11), ×2, 8 cm⁻¹, 1.8 km/s, 24 ps, 1.9%; branch 2 at q = (0, 1/11, 1/11), ×2, 14 cm⁻¹, 2.4 km/s, 12 ps, 1.8%; branch 2 at q = (0, 0, 1/11), ×2, 11 cm⁻¹, 2.0 km/s, 18 ps, 1.7%; branch 3 at q = (0, 1/11, 0), ×2, 30 cm⁻¹, 4.5 km/s, 3.3 ps, 1.6%; branch 2 at q = (1/11, 1/11, 1/11), ×2, 12 cm⁻¹, 2.0 km/s, 16 ps, 1.6%; branch 2 at q = (0, 1/11, 0), ×2, 13 cm⁻¹, 2.1 km/s, 12 ps, 1.4%; branch 3 at q = (1/11, 1/11, 0), ×2, 27 cm⁻¹, 4.1 km/s, 3.1 ps, 1.3%. The modes nearest Γ also stand for the longer waves that the mesh misses, so their shares, and those of the lowest frequencies, depend on the mesh. The four-phonon rates are sampled at random, so the lifetime and share of a mode that is scattered mostly that way can be far off.", "It would be 27% higher without four-phonon scattering, the same with one isotope of each element, and the same by relaxation times, which treat every collision as resisting the flow. Tunnelling between modes gives 47% of it, or 0.22 W/(m K), which is left out of the shares of the heat above. Our own correction for the longest sound waves, which phono3py's mesh samples poorly, gives 6% of the conductivity. In grains of 100 nm, whose walls scatter every phonon, it is 0.45 W/(m K), or 98% as much. That includes 0.22 W/(m K) of tunnelling, which was calculated again with the walls' scattering added to the modes' widths. Of the heat in those grains, tunnelling aside, half is carried below 39 cm⁻¹ and nine tenths below 133, and the lowest three branches carry 67%. With tunnelling, the conductivity within such a grain is 0.46 W/(m K) along a, 0.58 along b and 0.36 along c. Tunnelling isn't calculated again for the mean values without four-phonon scattering and with one isotope of each element, but is held at 0.22 W/(m K).", "By the fitted force constants, the lowest optical mode at Γ is 42 cm⁻¹, with 42% of its kinetic energy on Ba, 38% on Cu (20% on Cu1 and 18% on Cu2) and 11% on S; and the lowest mode of the waves that double the cell, at q = (1/2, 1/2, 1/2), is 27 cm⁻¹, with 46% of its kinetic energy on Cu (33% on Cu2 and 13% on Cu1) and 36% on Ba. Under 40 cm⁻¹ the fit can be off by tens of cm⁻¹, and can hide a weak instability. A mode can be low because its atoms are heavy, so these shares needn't show which atom is held most loosely.", "At 600 K its phonons are strongly damped. Heat then also shifts their frequencies, which is left out, and can change the value by a third or more.", "A separate calculation of its harmonic spectrum, by frozen waves, found no imaginary mode at its own wavevectors.", "The remaining notes are on the crystal's structure and ground state.", "The crystal's relaxation moved far from the starting structure."]}, "run_times": {"this_property": ["Drawing of randomly displaced supercells: 2 s on 4 vCPUs (AMD EPYC).", "r²SCAN single point, 152 runs: from 6 s to 21 s (both of those: 32 atoms, 12 k-points) on 16 vCPUs, summing to 27 min.", "r²SCAN single point, 148 runs: from 13 s (24 atoms, 9 k-points) to 35 s (32 atoms, 9 k-points) on 4 vCPUs (AMD EPYC), summing to 54 min.", "r²SCAN DFPT permittivity and Born charges with their ground state (8 atoms, 100 k-points, further k-points of its own for the field's response): 25 s on 16 vCPUs (AMD EPYC).", "phono3py and FourPhonon, phonon Boltzmann transport with three-phonon scattering and randomly sampled four-phonon processes, after a fit of force constants to given forces (8 atoms, 1,331 three-phonon q-points): 12 min on 16 vCPUs (Intel Xeon).", "Together these used 14 vCPU-hours."]}}